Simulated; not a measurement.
{"formula": "Sm4Si2O7Se3", "space_group": "I4_1/amd", "property": "orbital make-up of the electronic states", "method": {"name": "r²SCAN, with Löwdin's projections of the states", "program": "our DFT code", "known_error": "In our tests on 61 crystals, our DFT code and VASP agreed within 0.05 eV on a centre and 1 point on a share nine times in ten, but another choice of orbitals often changes a share by 10 to 60% of itself, and typically moves a centre by 0.1 eV, or by 0.3 for an early metal's d and 0.7 for a metal's p."}, "notes": ["Our DFT code projects the states on free atoms' orbitals, made orthogonal by Löwdin's method, and our own script averages over energy, so counts and shares are approximate.", "A shell's centre is the mean energy of the middle 80% of its filled states, over all its element's atoms, and its marks are the means around their 10% and 90% points. Its count includes its share of the bonds, so a formally empty shell has one too.", "What a shell has below the lowest energy that is counted, as in the 2s bands of N, O and F, is left out, so its count can be short.", "Energies are from the valence-band top, and states are counted down to −12 eV. A shell may have gaps between its marks, so its centre is a mean and needn't be a level. Weight in a distant band can pull a mark far out, and the centre too.", "The shares of the highest filled and the lowest empty state are means over any states that are degenerate with them. Those within 0.3 eV can differ, since a flatter band nearby can outweigh that state.", "The rest of the states lies in shells that aren't named, such as most elements' outer s, or in no orbital, as between the atoms. Most metals' empty p shells aren't projected on, so their neighbours' counts and shares take in part of that weight.", "The d shell of Sm is wide enough to take in part of the neighbours' states, so its weight in the filled states can be too high.", "These states are calculated without spin–orbit coupling, which would split Se 4p.", "The remaining notes are on the crystal's structure and ground state.", "Sm is calculated as trivalent, with its 4f electrons held in the core, so their moment and levels are left out. Its PAW file is pslibrary's, regenerated with an added f projector that was set by agreement with VASP.", "Sm's empty 4f level may really lie below the conduction band, and narrow the gap.", "The gap in r²SCAN is usually too narrow, unless a real 4f level lies inside it."], "values": {"filled_shells": {"Sm 5d": {"electrons_per_atom": 1.4, "centre_eV": -3.75, "lower_mark_eV": -8.5, "upper_mark_eV": -1.2}, "Si 3p": {"electrons_per_atom": 0.9, "centre_eV": -6.41, "lower_mark_eV": -8.2, "upper_mark_eV": -4.7}, "O 2p": {"electrons_per_atom": 5.0, "centre_eV": -4.8, "lower_mark_eV": -7.3, "upper_mark_eV": -3.0}, "Se 4p": {"electrons_per_atom": 4.7, "centre_eV": -1.69, "lower_mark_eV": -3.3, "upper_mark_eV": -0.5}}, "shares_within_0.3_eV_of_the_valence_band_top_percent": {"Se 4p": 81, "O 2p": 11, "Sm 5d": 6, "the rest": 2}, "shares_within_0.3_eV_of_the_conduction_band_bottom_percent": {"Sm 5d": 81, "O 2p": 3, "Se 4p": 2, "Si 3p": 1, "the rest": 13}, "shares_of_the_highest_filled_state_percent": {"Se 4p": 90, "Sm 5d": 5, "O 2p": 3, "the rest": 1}, "shares_of_the_lowest_empty_state_percent": {"Sm 5d": 80, "O 2p": 4, "the rest": 15}}, "structure": {"origin_choice": 2, "cell": {"a": 11.998, "c": 14.253}, "sites": [["Sm", "16g", 0.1724, 0.4224, 0.875], ["Sm", "16h", 0, 0.0101, 0.3334], ["Si", "16h", 0, 0.1255, 0.0935], ["O", "8e", 0, 0.25, 0.1407], ["O", "16h", 0, 0.0218, 0.1693], ["O", "32i", 0.1192, 0.1092, 0.0406], ["Se", "4a", 0, 0.75, 0.125], ["Se", "4b", 0, 0.25, 0.375], ["Se", "16f", 0.3541, 0, 0]], "relaxed_in": "r²SCAN", "starting_structure": "a calculated one from the Materials Project"}, "ground_state": {"method": "r²SCAN", "program": "our DFT code", "energy_above_hull_meV_per_atom": 0, "magnetic_order_without_4f_moments": "none"}, "run_times": {"this_property": ["Our DFT code, r²SCAN single point with density of states (64 atoms, 3×3×3 k-mesh, 7×7×7 k-mesh for the density of states): 6.3 min on 16 vCPUs (Intel Xeon)."]}}